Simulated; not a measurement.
{"formula": "Ni4CuGa", "space_group": "C2/m", "property": "magnetocrystalline anisotropy and orbital moments", "method": {"name": "r²SCAN with spin–orbit coupling, in the projected form, by second variation, summed by tetrahedra, without the spins' canting", "program": "dft", "known_error": "On 20 ferromagnetic metals in our tests, given their measured structures and orders, it had the measured easy direction for 16 and the anisotropy constant within a factor of two for 10, but another order can reverse its sign. r²SCAN has no unique form for spins that can tilt. On 60 random magnets with small cells, in the DFT code but with smearing, older PAW data and coarser k-meshes, the spin–orbit part in its multicollinear form, which we trust less, differed from the projected form's by a median of 21%, and had the other sign for 6."}, "notes": ["The anisotropy is for 0 K, and includes the dipolar energy. We haven't tested the orbital moments against measurements."], "caution": "The crystal's structure or ground state is in some doubt; see the notes after the results.", "values": {"anisotropy_constant_MJ_per_m3": 0.021, "anisotropy_energy_meV_per_magnetic_atom": 0.0021, "easy_axis": "[1 0 −0.17]", "hard_axis": "[0.43 0 1]", "direction_is_clear_of_the_k_point_error": false, "orbital_moments_μB": {"spins along [1 0 −0.17]": {"Ni1": 0.012, "Ni2": 0.028}, "spins along b": {"Ni1": 0.015, "Ni2": 0.019}}}, "structure": {"cell": {"a": 8.28, "b": 2.559, "c": 6.867, "beta": 114.45}, "sites": [["Ni", "4i", 0.3318, 0, 0.166], ["Ni", "4i", 0.3354, 0, 0.6679], ["Cu", "2a", 0, 0, 0], ["Ga", "2c", 0, 0, 0.5]], "relaxed_in": "r²SCAN", "starting_structure": "a calculated one from the Alexandria database"}, "ground_state": {"method": "r²SCAN", "program": "dft", "energy_above_hull_meV_per_atom": 95, "magnetic_order": "antiferromagnetic", "kind_of_order_is_decided_in_this_method": false}, "notes_on_the_results": {"notes": ["In the calculated order, spins are opposed in all of the Ni1–Ni1 pairs at 2.47 Å and in none of the Ni1–Ni2 pairs at 2.48 Å. An element's sites are numbered as they come in the structure. The real crystal's pattern can be another.", "Spin–orbit coupling is added to the collinear state by second variation. In r²SCAN the spin moments within atomic spheres are Ni1 ±0.17, Ni2 ±0.28 μB.", "The easiest direction comes out as [1 0 −0.17]. Spins along b cost 0.0021 meV per magnetic atom more, and along [0.43 0 1], the hardest, 0.0061. The barrier between the first two is K = 0.0206 MJ/m³, to within about 0.0208 from the k-points and how they are summed. K is too near its error, so which direction is easier isn't settled.", "In meV per magnetic atom, the energy along b less that along [1 0 −0.17] is made of +0.0011 from spin–orbit coupling in second variation with smearing, +0.0012 from removing the smearing and −0.0002 from the dipolar fields between the atoms (without a sample's shape). Half the change in each element's spin–orbit energy is Ni +0.0025, Cu −0.0012, Ga −0.0002. That splits what two elements cause together equally between them, and would add up to the first part if second order were exact. The shares leave out what removing the smearing adds, so they are at best a rough guide to which element causes the anisotropy.", "Orbital moments are means over a site's atoms, projected on orthogonalised (Löwdin) atomic orbitals, in second variation, and positive where parallel to the atom's spin.", "The dipolar part is summed over the spin density of the run without spin–orbit coupling. It leaves out each atom's field on itself, taking an atom to be all the points that lie nearest to it.", "In its projected form, r²SCAN sees the spin density only along the direction that is being tested, so a tilt of the spins away from that direction has no exchange field. Symmetry lets the spins cant when they lie along some of these directions. The projected form leaves out the energy of that canting, which can exceed the whole anisotropy, and reverse its sign.", "The finest k-mesh has 3,000 points. The directions' energies are summed on it by tetrahedra, which have no smearing but converge more slowly with the k-mesh. The density, the spin and orbital moments and the elements' shares have a Gaussian smearing of 0.1 eV. The PAW data and the cutoff, of 528 eV, are the defaults of the DFT code.", "The remaining notes are on the crystal's structure and ground state.", "The magnetic order is undecided, since the lowest states are too close to rank with confidence. DFT often gives a metal weak moments that the real one lacks, so this one's may not be real."]}, "run_times": {"this_property": ["r²SCAN single point (12 atoms, 375 k-points, spin-polarised): 31 s on 8 vCPUs (Intel Xeon).", "NumPy and SciPy, dipolar sum over the spin density: 3 s on 8 vCPUs (Intel Xeon).", "r²SCAN single point with force-theorem magnetic anisotropy, continued from the converged state (12 atoms, 375 k-points, 3,000-point k-mesh for the non-self-consistent bands, spin-polarised): 7.7 min on 8 vCPUs (Intel Xeon).", "Together these used 66 vCPU-minutes."]}}